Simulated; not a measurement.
{"molecule": "PH(iPr)", "what": "The cross section and rate for the ionisation of hydrido(isopropyl)phosphorus by electrons, with its polarisability, in the gas", "formula": "C3H8P", "ligands": {"iPr": "isopropyl"}, "about": "Each species is calculated as one molecule in vacuum, in its lowest form found. Molecules are chosen to fill series, and some have never been made.", "series": ["The ions of MH(iPr), in the gas", "The ions of PHX, in the gas"], "method": {"structure": "The lowest form found of the neutral, a doublet, from starts that the learned potential OrbMol-v2 proposed. It was relaxed in ωB97X-D3(BJ), in PySCF.", "cross_section": "The binary-encounter-Bethe (BEB) model of Kim and Rudd (Phys. Rev. A 50, 3954), a formula with no fitted constant, on the binding and kinetic energies of Hartree–Fock orbitals from PySCF 2.15.1. Those are in def2-TZVP. The level with the largest share (96%) of the orbital that ωB97X-D3(BJ)'s ion lacks is moved to ωB97M-V's vertical ionisation energy, as is any that lies above that, and the others keep Hartree–Fock's energies, which are often too deep. The rates depend strongly on those levels, so they're rougher than the peak. It's the total over all the ions that a collision gives, but leaves out excitation followed by autoionisation. Orbitals of like energies are listed together. Atoms beyond Ne have that basis uncontracted, and SBKJC core potentials, after Huo and Kim (Chem. Phys. Lett. 319, 576). Ionisation from those cores is left out.", "on_G₀W₀'s_levels": "The same sum, on ωB97X-D3(BJ)'s orbitals in that basis, with their binding energies from PySCF's G₀W₀ (density-fitted, by analytic continuation), and with no level moved. Each estimates a band of the photoelectron spectrum, without spin–orbit coupling, though beyond about 20 eV a real band often breaks up into satellites. Levels that DFT puts deeper than 40 eV only keep DFT's energies, and are marked so. A level's make-up is Löwdin's, in the free atoms' orbitals. Each spin has levels of its own, which only roughly stand for the ion's multiplets.", "dipole_and_polarisability": "ωB97M-V without its VV10 term, in PySCF, with all electrons in x2c-TZVPPall and diffuse functions. The polarisability is the electronic part alone, from the dipole in small static fields."}, "checks_against_measurements": ["On 13 measured peak cross sections of main-group molecules (etchants, CO2 and halides of Si, Ga, Ge and Sn), BEB on Hartree–Fock's levels is off by a mean of 1.54 Å² (20.6%), and it misses the limits that were set beforehand (20% in values, 50% in their differences, and 85% of those with the right sign). Its mean signed error is -9.8%, and its largest is 3.71 Å². Its differences between related molecules are 38% off, and 10 of the 11 that are clearly not zero have the right sign. On those 13, BEB on G₀W₀'s levels is off by 22.7%, and misses the limits too. On 7 more (alcohols, oxides of nitrogen and C2H2), which are too few to judge, the two are off by 12.5% and 20.6%, or 16.1% and 19.5% with a rough value for SiMe4.", "The rates, and the cross sections away from the peak, aren't checked.", "On 240 measured photoelectron bands up to 20 eV, of 50 small closed-shell molecules with no metal (matched in order), G₀W₀ is off by a mean of 0.24 eV (1.6%) and at most 1.0 eV, which passes the limit of 3% that was set beforehand. On 58 measured first bands of closed shells, many with heavy atoms, G₀W₀ is off by a mean of 0.15 eV (1.3%) and at most 0.5 eV, which passes the limit of 3% that was set beforehand. Radicals' aren't checked.", "On 16 measured polarisabilities (of hydrides, halides, three metallocenes and OsO4), ωB97M-V is off by a mean of 0.31 Å³ (3.6%), which passes the limit of 6% that was set beforehand, as do its trends. It had no case like this one, so this counts as unchecked."], "vertical_ionisation_energy_eV": {"ωB97M-V": 8.47, "PBE0-D3(BJ)": 8.68, "r²SCAN-D4": 8.77, "B2GP-PLYP-D3(BJ)": 8.58, "CCSD(T)": 8.61}, "Hartree–Fock_orbitals_[binding_eV,kinetic_eV,electrons]": [[9.5, 17.9, 1, "moved to the ionisation energy"], [10.0, 20.3, 1], [10.5, 22.3, 1], [12.4, 24.1, 2], [13.4, 33.2, 2], [13.6, 27.8, 2], [14.8, 27.0, 2], [15.4, 27.6, 2], [16.0, 23.5, 2], [16.9, 25.4, 2], [19.7, 19.6, 1], [20.6, 25.0, 1], [22.7, 27.6, 1], [23.5, 21.6, 1], [25.5, 35.0, 2], [29.2, 33.0, 2], [305.5, 435.9, 6]], "BEB_cross_section_Å²": {"10 eV": 0.212, "12 eV": 0.746, "15 eV": 1.95, "20 eV": 4.66, "30 eV": 8.57, "50 eV": 11.6, "70 eV": 12.1, "100 eV": 11.5, "200 eV": 8.9, "500 eV": 5.1, "1000 eV": 3.06}, "its_peak": {"eV": 69, "Å²": 12.1}, "BEB_rate_coefficient_for_Maxwellian_electrons_m³_per_s": {"kT = 2 eV": {"value": 4e-16, "with_the_methods'_highest_and_lowest_ionisation_energies": [3.6e-16, 4e-16]}, "kT = 3 eV": {"value": 2.9e-15, "with_the_methods'_highest_and_lowest_ionisation_energies": [2.7e-15, 2.9e-15]}, "kT = 5 eV": {"value": 1.7e-14, "with_the_methods'_highest_and_lowest_ionisation_energies": [1.7e-14, 1.7e-14]}, "kT = 10 eV": {"value": 8.7e-14, "with_the_methods'_highest_and_lowest_ionisation_energies": [8.6e-14, 8.7e-14]}}, "on_G₀W₀'s_levels": {"G₀W₀_levels_[binding_eV,kinetic_eV,electrons,make-up]": [[8.8, 18.1, 1, "93% P 3p"], [9.9, 21.6, 1, "57% P 3p"], [10.3, 22.9, 1, "54% P 3p, 23% C 2p"], [11.9, 25.0, 2, "42% H 1s, 32% C 2p"], [12.6, 33.6, 2, "72% C 2p, 25% H 1s"], [12.9, 27.5, 2, "50% C 2p, 32% H 1s"], [14.0, 27.6, 2, "59% C 2p, 38% H 1s"], [14.5, 28.4, 2, "70% C 2p, 24% H 1s"], [15.1, 23.9, 2, "50% C 2p, 32% H 1s"], [15.8, 26.0, 2, "66% C 2p, 25% H 1s"], [18.2, 22.6, 1, "31% C 2p, 30% H 1s"], [18.6, 26.1, 1, "31% H 1s, 29% C 2p"], [20.3, 25.2, 1, "25% C 2p, 24% P 3s"], [20.7, 21.6, 1, "36% P 3s, 23% C 2p"], [22.6, 35.9, 2, "48% C 2s, 34% H 1s"], [25.3, 33.4, 2, "62% C 2s, 22% H 1s"], [279.6, 435.5, 6, "99% C 1s", "DFT's"]], "BEB_cross_section_Å²": {"10 eV": 0.161, "12 eV": 0.722, "15 eV": 2.2, "20 eV": 5.28, "30 eV": 9.59, "50 eV": 12.7, "70 eV": 13.1, "100 eV": 12.5, "200 eV": 9.59, "500 eV": 5.47, "1000 eV": 3.28}, "its_peak": {"eV": 67, "Å²": 13.2}, "BEB_rate_coefficient_for_Maxwellian_electrons_m³_per_s": {"kT = 2 eV": 4.1e-16, "kT = 3 eV": 3.1e-15, "kT = 5 eV": 1.9e-14, "kT = 10 eV": 9.7e-14}, "agreement": "Its first level, at 8.80 eV, is 4% above ωB97M-V's vertical ionisation energy. Its peak is 9% above that on Hartree–Fock's levels, and its rate at kT = 3 eV is 8% above theirs."}, "in_ωB97M-V": {"dipole_moment_D": 1.4, "mean_polarisability_Å³": 9.9}, "atoms_in_ωB97X-D3(BJ)_Å": "P 0.000 0.000 0.000; H 0.012 1.424 0.024; C 1.608 0.475 -2.241; C 1.638 -0.160 -0.848; C 2.766 0.427 0.005; H 0.814 0.052 -2.861; H 2.561 0.316 -2.754; H 1.440 1.553 -2.166; H 1.807 -1.238 -0.958; H 3.734 0.268 -0.479; H 2.803 -0.030 0.997; H 2.626 1.504 0.134", "run_times": ["ωB97X-D3(BJ) relaxations of a neutral species, with its vibrations, and its single points in four functionals and with spin–orbit coupling, and its ions at that structure, its Hartree–Fock orbitals and its dipole in small fields, in PySCF (12 atoms): 901 s on 4 vCPUs (AMD EPYC).", "ωB97X-D3(BJ) single points of a neutral and its cation, with the neutral's Hartree–Fock orbitals and G0W0 levels, in PySCF (12 atoms): 96 s on 4 vCPUs (Intel Xeon)."]}